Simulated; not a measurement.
{"series": "AlN with 2 X on cation sites and 1 V on cation sites, in a cell of 48 formula units, stress-free", "what_changes": "the element X", "about": "These values are gathered from the members' own records, and the series may have further members that aren't given here. A pair of members is compared in the methods that have both. The methods disagree on it if two put it in opposite orders, each by more than any stated margin, and it's otherwise too close to tell if one is within that margin. Signs are counted likewise. A percentage is null where the mean size is within the margin. Agreement between methods doesn't show that they're right.", "quantities": [{"quantity": "the rock salt phase's energy over the wurtzite phase's, in meV per formula unit", "methods_and_checks": ["DFT, from structures that the learned potential PET-MAD proposed. Each semilocal functional has its own relaxations, and any other method is a single point on those of r²SCAN+rVV10. Rock salt's cations are always quasi-random. The nearest checks against measurements follow, for r²SCAN+rVV10. The dopant's share past which rock salt is lower than wurtzite, against where it first appears in films: 33% off on 4 values (mark 25%). This missed our marks. It's 49% against 35 to 40% in AlScN, 37% against 58% in ZnMgO, and 19% against 30% in AlCrN."], "members": [{"member": "Mg", "r²SCAN+rVV10": 269.9, "r²SCAN": 311.6, "PBEsol": 181.0, "LDA": 164.2, "HSE06": 266.2}, {"member": "Ca", "r²SCAN+rVV10": 301.2, "r²SCAN": 343.3, "PBEsol": 206.9, "LDA": 191.3, "HSE06": 298.9}, {"member": "Zn", "r²SCAN+rVV10": 314.4, "r²SCAN": 356.5, "PBEsol": 224.9, "LDA": 211.0, "HSE06": 310.9}], "agreement": {"margin": 2.0, "all methods": {"on_each_member's_sign": {"agree": 3, "disagree": 0}, "on_each_pair's_order": {"agree": 3, "disagree": 0}}, "r²SCAN against r²SCAN+rVV10": {"on_each_member's_sign": {"agree": 3, "disagree": 0}, "on_each_pair's_order": {"agree": 3, "disagree": 0}, "mean_difference": 42.0, "mean_absolute_difference_as_percent_of_the_mean_size": 14.2, "mean_absolute_difference_in_changes_between_members_as_percent_of_their_mean_size": 0.9}, "PBEsol against r²SCAN+rVV10": {"on_each_member's_sign": {"agree": 3, "disagree": 0}, "on_each_pair's_order": {"agree": 3, "disagree": 0}, "mean_difference": -90.9, "mean_absolute_difference_as_percent_of_the_mean_size": 30.8, "mean_absolute_difference_in_changes_between_members_as_percent_of_their_mean_size": 12.1}, "LDA against r²SCAN+rVV10": {"on_each_member's_sign": {"agree": 3, "disagree": 0}, "on_each_pair's_order": {"agree": 3, "disagree": 0}, "mean_difference": -106.0, "mean_absolute_difference_as_percent_of_the_mean_size": 36.0, "mean_absolute_difference_in_changes_between_members_as_percent_of_their_mean_size": 14.6}, "HSE06 against r²SCAN+rVV10": {"on_each_member's_sign": {"agree": 3, "disagree": 0}, "on_each_pair's_order": {"agree": 3, "disagree": 0}, "mean_difference": -3.17, "mean_absolute_difference_as_percent_of_the_mean_size": 1.1, "mean_absolute_difference_in_changes_between_members_as_percent_of_their_mean_size": 3.1}}}, {"quantity": "the wurtzite phase's gap, in eV", "methods_and_checks": ["DFT, from structures that the learned potential PET-MAD proposed. Each semilocal functional has its own relaxations, and any other method is a single point on those of r²SCAN+rVV10. The gap counts a defect's level. The nearest checks against measurements follow. The HSE06 gap, against AlScN, AlBN, AlYN and ZnMgO films: 12% off on 13 values (mark 10%); the changes are 39% off; 7 of 8 go the right way. This missed our marks."], "members": [{"member": "Mg", "r²SCAN+rVV10": 1.82, "r²SCAN": 1.82, "PBEsol": 1.57, "LDA": 1.57, "HSE06": 2.82}, {"member": "Ca", "r²SCAN+rVV10": 1.48, "r²SCAN": 1.48, "PBEsol": 1.27, "LDA": 1.25, "HSE06": 2.52}, {"member": "Zn", "r²SCAN+rVV10": 1.63, "r²SCAN": 1.63, "PBEsol": 1.42, "LDA": 1.4, "HSE06": 2.66}], "agreement": {"margin": 0.03, "all methods": {"on_each_member's_sign": {"agree": 3, "disagree": 0}, "on_each_pair's_order": {"agree": 3, "disagree": 0}}, "r²SCAN against r²SCAN+rVV10": {"on_each_member's_sign": {"agree": 3, "disagree": 0}, "on_each_pair's_order": {"agree": 3, "disagree": 0}, "mean_difference": 0.0, "mean_absolute_difference_as_percent_of_the_mean_size": 0.0, "mean_absolute_difference_in_changes_between_members_as_percent_of_their_mean_size": 0.0}, "PBEsol against r²SCAN+rVV10": {"on_each_member's_sign": {"agree": 3, "disagree": 0}, "on_each_pair's_order": {"agree": 3, "disagree": 0}, "mean_difference": -0.223, "mean_absolute_difference_as_percent_of_the_mean_size": 13.6, "mean_absolute_difference_in_changes_between_members_as_percent_of_their_mean_size": 11.8}, "LDA against r²SCAN+rVV10": {"on_each_member's_sign": {"agree": 3, "disagree": 0}, "on_each_pair's_order": {"agree": 3, "disagree": 0}, "mean_difference": -0.237, "mean_absolute_difference_as_percent_of_the_mean_size": 14.4, "mean_absolute_difference_in_changes_between_members_as_percent_of_their_mean_size": 5.9}, "HSE06 against r²SCAN+rVV10": {"on_each_member's_sign": {"agree": 3, "disagree": 0}, "on_each_pair's_order": {"agree": 3, "disagree": 0}, "mean_difference": 1.02, "mean_absolute_difference_as_percent_of_the_mean_size": 62.3, "mean_absolute_difference_in_changes_between_members_as_percent_of_their_mean_size": 11.8}}}, {"quantity": "the barrier to uniform reversal by the layered hexagonal structure, in meV per formula unit", "methods_and_checks": ["DFT, from structures that the learned potential PET-MAD proposed. Each semilocal functional has its own relaxations, and any other method is a single point on those of r²SCAN+rVV10. A barrier is its top over the starting state, so it leaves out the larger climb from any lower structure on the way. Barriers have no measured values. The nearest checks against measurements follow, for r²SCAN+rVV10. The steepest slope of a uniform reversal's energy against its polarisation, in stress-free cells, against alloy films' coercive fields: 4.0 times as large on 9 values (mark 50%). This missed our marks. In clamped AlScN it's 6 times. Films switch by nuclei and moving walls. That slope's relative changes, against those of coercive fields: the changes are 39% off; 12 of 14 go the right way. This met our marks."], "members": [{"member": "Mg", "r²SCAN+rVV10": 194.8, "r²SCAN": 203.4, "PBEsol": 164.6, "LDA": 162.7, "HSE06": 194.3}, {"member": "Ca", "r²SCAN+rVV10": 206.7, "r²SCAN": 215.7, "PBEsol": 172.0, "LDA": 169.8, "HSE06": 206.0}, {"member": "Zn", "r²SCAN+rVV10": 213.8, "r²SCAN": 222.8, "PBEsol": 182.2, "LDA": 181.1, "HSE06": 212.9}], "agreement": {"margin": 2.0, "all methods": {"on_each_member's_sign": {"agree": 3, "disagree": 0}, "on_each_pair's_order": {"agree": 3, "disagree": 0}}, "r²SCAN against r²SCAN+rVV10": {"on_each_member's_sign": {"agree": 3, "disagree": 0}, "on_each_pair's_order": {"agree": 3, "disagree": 0}, "mean_difference": 8.87, "mean_absolute_difference_as_percent_of_the_mean_size": 4.3, "mean_absolute_difference_in_changes_between_members_as_percent_of_their_mean_size": 2.1}, "PBEsol against r²SCAN+rVV10": {"on_each_member's_sign": {"agree": 3, "disagree": 0}, "on_each_pair's_order": {"agree": 3, "disagree": 0}, "mean_difference": -32.2, "mean_absolute_difference_as_percent_of_the_mean_size": 15.7, "mean_absolute_difference_in_changes_between_members_as_percent_of_their_mean_size": 23.7}, "LDA against r²SCAN+rVV10": {"on_each_member's_sign": {"agree": 3, "disagree": 0}, "on_each_pair's_order": {"agree": 3, "disagree": 0}, "mean_difference": -33.9, "mean_absolute_difference_as_percent_of_the_mean_size": 16.5, "mean_absolute_difference_in_changes_between_members_as_percent_of_their_mean_size": 25.3}, "HSE06 against r²SCAN+rVV10": {"on_each_member's_sign": {"agree": 3, "disagree": 0}, "on_each_pair's_order": {"agree": 3, "disagree": 0}, "mean_difference": -0.7, "mean_absolute_difference_as_percent_of_the_mean_size": 0.3, "mean_absolute_difference_in_changes_between_members_as_percent_of_their_mean_size": 2.1}}}, {"quantity": "the barrier on the lowest free path found, in meV per formula unit", "methods_and_checks": ["DFT, from structures that the learned potential PET-MAD proposed. Each semilocal functional has its own relaxations, and any other method is a single point on those of r²SCAN+rVV10. A barrier is its top over the starting state, so it leaves out the larger climb from any lower structure on the way. On a free path the rows of atoms needn't reverse in step, so its barrier depends on the cell's size. The main method is r²SCAN+rVV10. The other methods have only the saddle that is highest in the main one. Barriers have no measured values. The nearest checks against measurements follow, for r²SCAN+rVV10. The steepest slope of a uniform reversal's energy against its polarisation, in stress-free cells, against alloy films' coercive fields: 4.0 times as large on 9 values (mark 50%). This missed our marks. In clamped AlScN it's 6 times. Films switch by nuclei and moving walls. That slope's relative changes, against those of coercive fields: the changes are 39% off; 12 of 14 go the right way. This met our marks."], "members": [{"member": "Mg", "r²SCAN+rVV10": 87.9, "r²SCAN": 84.4, "PBEsol": 85.6, "LDA": 89.1, "HSE06": 84.8}, {"member": "Ca", "r²SCAN+rVV10": 85.6, "r²SCAN": 81.5, "PBEsol": 83.6, "LDA": 87.6, "HSE06": 81.4}, {"member": "Zn", "r²SCAN+rVV10": 90.7, "r²SCAN": 87.0, "PBEsol": 88.2, "LDA": 91.8, "HSE06": 87.1}], "agreement": {"margin": 2.0, "all methods": {"on_each_member's_sign": {"agree": 3, "disagree": 0}, "on_each_pair's_order": {"agree": 2, "disagree": 0, "too_close_to_tell": 1}}, "r²SCAN against r²SCAN+rVV10": {"on_each_member's_sign": {"agree": 3, "disagree": 0}, "on_each_pair's_order": {"agree": 3, "disagree": 0}, "mean_difference": -3.77, "mean_absolute_difference_as_percent_of_the_mean_size": 4.3, "mean_absolute_difference_in_changes_between_members_as_percent_of_their_mean_size": 11.8}, "PBEsol against r²SCAN+rVV10": {"on_each_member's_sign": {"agree": 3, "disagree": 0}, "on_each_pair's_order": {"agree": 2, "disagree": 0, "too_close_to_tell": 1}, "mean_difference": -2.27, "mean_absolute_difference_as_percent_of_the_mean_size": 2.6, "mean_absolute_difference_in_changes_between_members_as_percent_of_their_mean_size": 9.8}, "LDA against r²SCAN+rVV10": {"on_each_member's_sign": {"agree": 3, "disagree": 0}, "on_each_pair's_order": {"agree": 2, "disagree": 0, "too_close_to_tell": 1}, "mean_difference": 1.43, "mean_absolute_difference_as_percent_of_the_mean_size": 1.6, "mean_absolute_difference_in_changes_between_members_as_percent_of_their_mean_size": 17.6}, "HSE06 against r²SCAN+rVV10": {"on_each_member's_sign": {"agree": 3, "disagree": 0}, "on_each_pair's_order": {"agree": 3, "disagree": 0}, "mean_difference": -3.63, "mean_absolute_difference_as_percent_of_the_mean_size": 4.1, "mean_absolute_difference_in_changes_between_members_as_percent_of_their_mean_size": 21.6}}}, {"quantity": "the polarisation that reverses by the layered hexagonal structure, in μC/cm²", "methods_and_checks": ["DFT, from structures that the learned potential PET-MAD proposed. Each semilocal functional has its own relaxations, and any other method is a single point on those of r²SCAN+rVV10. The nearest checks against measurements follow, for r²SCAN+rVV10. The polarisation, against the remanent one of AlScN, AlBN, AlYN, AlGdN, GaScN and ZnMgO films: 7% off on 15 values (mark 10%); the changes are 37% off; 6 of 6 go the right way. This met our marks."], "members": [{"member": "Mg", "r²SCAN+rVV10": 133.5, "r²SCAN": 133.3, "PBEsol": 132.3, "LDA": 134.4}, {"member": "Ca", "r²SCAN+rVV10": 131.9, "r²SCAN": 131.7, "PBEsol": 130.7, "LDA": 132.8}, {"member": "Zn", "r²SCAN+rVV10": 134.4, "r²SCAN": 134.1, "PBEsol": 133.3, "LDA": 135.4}], "agreement": {"margin": 0.3, "all methods": {"on_each_member's_sign": {"agree": 3, "disagree": 0}, "on_each_pair's_order": {"agree": 3, "disagree": 0}}, "r²SCAN against r²SCAN+rVV10": {"on_each_member's_sign": {"agree": 3, "disagree": 0}, "on_each_pair's_order": {"agree": 3, "disagree": 0}, "mean_difference": -0.233, "mean_absolute_difference_as_percent_of_the_mean_size": 0.2, "mean_absolute_difference_in_changes_between_members_as_percent_of_their_mean_size": 4.0}, "PBEsol against r²SCAN+rVV10": {"on_each_member's_sign": {"agree": 3, "disagree": 0}, "on_each_pair's_order": {"agree": 3, "disagree": 0}, "mean_difference": -1.17, "mean_absolute_difference_as_percent_of_the_mean_size": 0.9, "mean_absolute_difference_in_changes_between_members_as_percent_of_their_mean_size": 4.0}, "LDA against r²SCAN+rVV10": {"on_each_member's_sign": {"agree": 3, "disagree": 0}, "on_each_pair's_order": {"agree": 3, "disagree": 0}, "mean_difference": 0.933, "mean_absolute_difference_as_percent_of_the_mean_size": 0.7, "mean_absolute_difference_in_changes_between_members_as_percent_of_their_mean_size": 4.0}}}]}